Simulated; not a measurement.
{"formula": "CsLaCdSe3", "space_group": "Cmcm", "property": "Bader charges", "method": {"name": "r²SCAN+rVV10, with Bader's analysis of the density", "program": "our DFT code", "known_error": "In our tests on over 100 crystals, our DFT code's and VASP's mean charges of an element differed by 0.01 e in the median, and by about 0.3 e at most, in perchlorates, where our DFT code's match a calculation with all the electrons."}, "notes": ["A Bader charge is not an oxidation state: in a salt it's usually smaller, and in an alloy it also counts how the atoms share the space.", "Our own script averages the atoms' charges, and gives any maximum of the density on a bond between two like atoms of a non-metal or metalloid to those atoms.", "The remaining notes are on the crystal's structure and ground state.", "The gap in r²SCAN+rVV10 is typically 20 to 30% too narrow, by our tests."], "values": {"mean_charges_e": {"Cs": 0.81, "La": 1.85, "Cd": 0.65, "Se": -1.1}, "mean_basin_volumes_Å3": {"Cs": 39.0, "La": 21.9, "Cd": 20.8, "Se": 39.5}}, "structure": {"cell": {"a": 4.434, "b": 15.673, "c": 11.533}, "sites": [["Cs", "4c", 0, 0.2575, 0.25], ["La", "4a", 0, 0, 0], ["Cd", "4c", 0, 0.5407, 0.25], ["Se", "4c", 0, 0.9397, 0.25], ["Se", "8f", 0, 0.3751, 0.5549]], "relaxed_in": "r²SCAN+rVV10", "starting_structure": "a calculated one, made by putting other elements into a structure from the Materials Project or the Crystallography Open Database and relaxing it with the learned potential PET-OMat"}, "ground_state": {"method": "r²SCAN+rVV10", "program": "our DFT code", "energy_above_hull_meV_per_atom": 0, "magnetic_order": "none"}, "run_times": {"this_property": ["Our DFT code, r²SCAN+rVV10 single point with Bader charges (12 atoms, 120 k-points): 55 s on 4 vCPUs (Intel Xeon)."]}}